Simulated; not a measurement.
{"formula": "Y3Pd3Ga", "space_group": "C2/m", "property": "plasma frequency and Fermi velocity", "method": {"name": "r²SCAN", "program": "The DFT code and BoltzTraP2 26.3.1", "known_error": "In our tests on 28 metals, its plasma frequencies missed the measured ones by 13% in the median and were mostly too high, most of all in the magnets Fe and FeSn, at 1.7 and 2.6 times the measured."}, "notes": ["BoltzTraP2 interpolated the bands from 1564 irreducible k-points. The sums over the Fermi surface are at 300 K, without spin–orbit coupling. The plasma frequency is Drude's, unscreened. All electrons are taken to have one mean free path λ, which isn't calculated. Correlations that make electrons heavier are left out."], "values": {"plasma_frequency_eV": 3.08, "rms_fermi_velocity_1e5_m_per_s": 3.44, "resistivity_times_mean_free_path_1e-16_ohm_m2": 19.5, "lowest_plasma_frequency_eV": 2.05, "highest_plasma_frequency_eV": 3.83, "resistivity_times_mean_free_path_along_best_axis_1e-16_ohm_m2": 12.4, "resistivity_times_mean_free_path_along_worst_axis_1e-16_ohm_m2": 35.8}, "structure": {"cell": {"a": 10.526, "b": 3.883, "c": 15.297, "beta": 106.74}, "sites": [["Y", "4i", 0.0111, 0, 0.3842], ["Y", "4i", 0.1054, 0, 0.9243], ["Y", "4i", 0.2332, 0, 0.2248], ["Pd", "4i", 0.3502, 0, 0.4674], ["Pd", "4i", 0.3831, 0, 0.9248], ["Pd", "4i", 0.4802, 0, 0.7684], ["Ga", "4i", 0.2736, 0, 0.6185]], "relaxed_in": "r²SCAN", "starting_structure": "a calculated one from the Alexandria database"}, "ground_state": {"method": "r²SCAN", "program": "dft", "energy_above_hull_meV_per_atom": 46, "magnetic_order": "none"}, "notes_on_the_results": {"notes": ["The plasma frequency is 3.83 eV along b, 3.10 along [101] and 2.05 at 22° from a, with a root mean square of 3.08. On their own k-mesh, these sums have 0.66 states per eV and atom at the Fermi level.", "The resistivity times λ is 12.4 × 10⁻¹⁶ Ω m² along b, 22.4 at 20° from the normal to the ab plane and 35.8 at 20° from a, with a harmonic mean of 19.5."]}, "run_times": {"this_property": ["r²SCAN single point with band energies, 8 runs (14 atoms, 144 k-points): from 17 s (bands at 82 k-points) to 56 s (bands at 782 k-points) on 16 vCPUs, summing to 5.5 min.", "BoltzTraP2, band interpolation and Boltzmann transport, 4 runs (14 atoms, 10 bands): from 3 s (82 irreducible k-points) to 12 s (1,564 irreducible k-points) on 4 vCPUs (AMD EPYC), summing to 23 s.", "Together these used 90 vCPU-minutes."]}}